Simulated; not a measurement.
{"formula": "LiNbAs2O6", "space_group": "C2", "property": "spin–orbit splittings at the band edges", "method": {"name": "r²SCAN with spin–orbit coupling", "program": "dft", "known_error": "In our tests on 11 semiconductors with no atom heavier than tellurium, r²SCAN's split-off energies were typically 5% under the measured ones (in Carrier and Wei, arXiv:cond-mat/0403409), while its gaps are usually too narrow, and its spin splittings have had only one test against measurement (Sakano et al., arXiv:1205.3005)."}, "notes": ["The bands, and so the gap, were made self-consistent with spin–orbit coupling, with no atom moved.", "Coordinates of k are in the reciprocal axes of the conventional cell.", "The remaining notes are on the crystal's structure and ground state.", "In a wide-gap oxide of Ti, V, Nb, Ta, Mo or W, the gap in r²SCAN is typically 0 to 15% below the measured edge of absorption, by our tests."], "values": {"r²SCAN_gap_without_the_coupling_eV": 3.6, "r²SCAN_gap_with_the_coupling_eV": 3.58, "valence_top_at": "near k = (0.46, 0, −0.62)", "conduction_bottom_at": "near k = (0.48, 0.52, −0.02)", "valence_spin_splitting_meV": 14, "conduction_spin_splitting_meV": 7, "conduction_spin_splitting_coefficient_α_eV_Å": 0.09}, "structure": {"cell": {"a": 9.29, "b": 6.268, "c": 6.02, "beta": 128.16}, "sites": [["Li", "2a", 0, 0, 0], ["Nb", "2b", 0, 0.4198, 0.5], ["As", "4c", 0.2475, 0.0633, 0.6886], ["O", "4c", 0.0645, 0.1479, 0.344], ["O", "4c", 0.0649, 0.6095, 0.3295], ["O", "4c", 0.2481, 0.8336, 0.1912]], "relaxed_in": "r²SCAN", "starting_structure": "a calculated one from the Alexandria database"}, "ground_state": {"method": "r²SCAN", "program": "dft", "energy_above_hull_meV_per_atom": 67, "magnetic_order": "none"}, "notes_on_the_results": {"notes": ["Without the coupling, neither edge is a threefold level that lies clear of the other bands, so no split-off energy is given.", "Spins at the valence edge: the band's two branches lie 14 meV apart, with their spins along [2 0 1]. The edge is a valley away from the k-points at which time reversal makes them meet, so it has no linear coefficient.", "Spins at the conduction edge: the band's two branches lie 7.4 meV apart. The edge lies 0.046 Å⁻¹ from the zone-boundary point k = (0.5, 0.5, 0), where time reversal makes them meet, and under 1 meV lower than the band there. Near that point they part by 2αk, with a linear coefficient α of 0.09 eV Å roughly along [1 −1 1] and next to nothing across it. The spins keep mostly to one axis, along [3 −2 2]. Their component along it makes up 97% of their squared length, with each direction of k weighted by its splitting squared. The points that are equivalent to it, or nearly, have other axes, and over them all the share is 74%. Rashba's pattern makes up 6% of the spins' squared length, with the same weights."]}, "run_times": {"this_property": ["r²SCAN+SOC single point with band energies (10 atoms, 4×4×4 k-mesh, with a search for the band edges over many further k-points): 21 s on 16 vCPUs (Intel Xeon)."]}}